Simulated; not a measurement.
{"series": "The 180° wall on (100), in PbTiO₃, a bulk crystal with a and b held at SrTiO₃'s measured lattice constant (doi:10.1007/s002690000103) and c relaxed, as in an epitaxial film, with a defect at (0.5, 0, 0.5) of the non-polar parent's cell, in a supercell of 180 sites", "what_changes": "the defect", "about": "These values are gathered from the members' own records, and the series may have further members that aren't given here. A pair of members is compared in the methods that have both. The methods disagree on it if two put it in opposite orders, each by more than any stated margin, and it's otherwise too close to tell if one is within that margin. Signs are counted likewise. A percentage is null where the mean size is within the margin. Agreement between methods doesn't show that they're right.", "quantities": [{"quantity": "the defect's binding energy to the wall, in eV", "methods_and_checks": ["Plane-wave PAW DFT at 0 K in the DFT code. The structures are r²SCAN+rVV10's, and the other methods are single points on those. No measured binding energy was found. In cells of 1.5 to 2.25 times the area, those of 54 cases in wurtzites changed on average by 7% of their mean size (one more took another form), three in PbTiO₃ by 27% and nine in HfO₂ by 23%."], "members": [{"member": "F in place of O, with a charge of +1", "r²SCAN+rVV10": 0.09, "r²SCAN": 0.092, "PBEsol": 0.086, "LDA": 0.099, "HSE06": 0.103}, {"member": "N in place of O, with a charge of −1", "r²SCAN+rVV10": 0.043, "r²SCAN": 0.042, "PBEsol": 0.046, "LDA": 0.045, "HSE06": 0.05}, {"member": "a proton bound to O, with a charge of +1", "r²SCAN+rVV10": 0.237, "r²SCAN": 0.24, "PBEsol": 0.23, "LDA": 0.255, "HSE06": 0.264}, {"member": "a vacancy of O, with a charge of +2", "r²SCAN+rVV10": 0.233, "r²SCAN": 0.234, "PBEsol": 0.219, "LDA": 0.224, "HSE06": 0.236}], "agreement": {"margin": 0.02, "all methods": {"on_each_member's_sign": {"agree": 4, "disagree": 0}, "on_each_pair's_order": {"agree": 5, "disagree": 0, "too_close_to_tell": 1}}, "r²SCAN against r²SCAN+rVV10": {"on_each_member's_sign": {"agree": 4, "disagree": 0}, "on_each_pair's_order": {"agree": 5, "disagree": 0, "too_close_to_tell": 1}, "mean_difference": 0.00125, "mean_absolute_difference_as_percent_of_the_mean_size": 1.2, "mean_absolute_difference_in_changes_between_members_as_percent_of_their_mean_size": 1.8}, "PBEsol against r²SCAN+rVV10": {"on_each_member's_sign": {"agree": 4, "disagree": 0}, "on_each_pair's_order": {"agree": 5, "disagree": 0, "too_close_to_tell": 1}, "mean_difference": -0.0055, "mean_absolute_difference_as_percent_of_the_mean_size": 4.6, "mean_absolute_difference_in_changes_between_members_as_percent_of_their_mean_size": 7.4}, "LDA against r²SCAN+rVV10": {"on_each_member's_sign": {"agree": 4, "disagree": 0}, "on_each_pair's_order": {"agree": 5, "disagree": 0, "too_close_to_tell": 1}, "mean_difference": 0.005, "mean_absolute_difference_as_percent_of_the_mean_size": 6.3, "mean_absolute_difference_in_changes_between_members_as_percent_of_their_mean_size": 12.1}, "HSE06 against r²SCAN+rVV10": {"on_each_member's_sign": {"agree": 4, "disagree": 0}, "on_each_pair's_order": {"agree": 5, "disagree": 0, "too_close_to_tell": 1}, "mean_difference": 0.0125, "mean_absolute_difference_as_percent_of_the_mean_size": 8.3, "mean_absolute_difference_in_changes_between_members_as_percent_of_their_mean_size": 10.8}}}, {"quantity": "the barrier of the step through the defect, as the mean of its two directions, less the clean wall's, in eV", "methods_and_checks": ["Plane-wave PAW DFT at 0 K in the DFT code. The structures are r²SCAN+rVV10's, and the other methods are single points on those. These barriers are for a periodic cell, and none has been checked against a measurement. In AlN eight defects' effects on one changed by 100% of their mean size, on average, in a cell of twice the area. The wall was held flat, so that all the rows of atoms in one plane reverse together. A wall that moves row by row meets lower barriers."], "members": [{"member": "F in place of O, with a charge of +1", "r²SCAN+rVV10": 0.108, "r²SCAN": 0.112, "PBEsol": 0.104, "LDA": 0.107, "HSE06": 0.152}, {"member": "N in place of O, with a charge of −1", "r²SCAN+rVV10": 0.01, "r²SCAN": 0.01, "PBEsol": 0.018, "LDA": 0.032, "HSE06": 0.003}, {"member": "a proton bound to O, with a charge of +1", "r²SCAN+rVV10": 0.115, "r²SCAN": 0.104, "PBEsol": 0.092, "LDA": 0.064, "HSE06": 0.068}, {"member": "a vacancy of O, with a charge of +2", "r²SCAN+rVV10": 0.095, "r²SCAN": 0.099, "PBEsol": 0.091, "LDA": 0.105, "HSE06": 0.139}], "agreement": {"margin": 0.02, "all methods": {"on_each_member's_sign": {"agree": 3, "disagree": 0, "too_close_to_tell": 1}, "on_each_pair's_order": {"agree": 3, "disagree": 0, "too_close_to_tell": 3}}, "r²SCAN against r²SCAN+rVV10": {"on_each_member's_sign": {"agree": 3, "disagree": 0, "too_close_to_tell": 1}, "on_each_pair's_order": {"agree": 3, "disagree": 0, "too_close_to_tell": 3}, "mean_difference": -0.00075, "mean_absolute_difference_as_percent_of_the_mean_size": 5.8, "mean_absolute_difference_in_changes_between_members_as_percent_of_their_mean_size": 14.9}, "PBEsol against r²SCAN+rVV10": {"on_each_member's_sign": {"agree": 3, "disagree": 0, "too_close_to_tell": 1}, "on_each_pair's_order": {"agree": 3, "disagree": 0, "too_close_to_tell": 3}, "mean_difference": -0.00575, "mean_absolute_difference_as_percent_of_the_mean_size": 11.9, "mean_absolute_difference_in_changes_between_members_as_percent_of_their_mean_size": 28.4}, "LDA against r²SCAN+rVV10": {"on_each_member's_sign": {"agree": 3, "disagree": 0, "too_close_to_tell": 1}, "on_each_pair's_order": {"agree": 3, "disagree": 0, "too_close_to_tell": 3}, "mean_difference": -0.005, "mean_absolute_difference_as_percent_of_the_mean_size": 25.6, "mean_absolute_difference_in_changes_between_members_as_percent_of_their_mean_size": 70.1}, "HSE06 against r²SCAN+rVV10": {"on_each_member's_sign": {"agree": 3, "disagree": 0, "too_close_to_tell": 1}, "on_each_pair's_order": {"agree": 3, "disagree": 0, "too_close_to_tell": 3}, "mean_difference": 0.0085, "mean_absolute_difference_as_percent_of_the_mean_size": 43.3, "mean_absolute_difference_in_changes_between_members_as_percent_of_their_mean_size": 98.8}}}, {"quantity": "the highest climb to pass the defect, in the harder direction, less the clean wall's barrier, in eV", "methods_and_checks": ["Plane-wave PAW DFT at 0 K in the DFT code. The structures are r²SCAN+rVV10's, and the other methods are single points on those. These barriers are for a periodic cell, and none has been checked against a measurement. In AlN eight defects' effects on one changed by 100% of their mean size, on average, in a cell of twice the area. The wall was held flat, so that all the rows of atoms in one plane reverse together. A wall that moves row by row meets lower barriers."], "members": [{"member": "F in place of O, with a charge of +1", "r²SCAN+rVV10": 0.108, "r²SCAN": 0.112, "PBEsol": 0.104, "LDA": 0.108, "HSE06": 0.153}, {"member": "N in place of O, with a charge of −1", "r²SCAN+rVV10": 0.043, "r²SCAN": 0.043, "PBEsol": 0.047, "LDA": 0.047, "HSE06": 0.052}, {"member": "a proton bound to O, with a charge of +1", "r²SCAN+rVV10": 0.238, "r²SCAN": 0.241, "PBEsol": 0.231, "LDA": 0.258, "HSE06": 0.266}, {"member": "a vacancy of O, with a charge of +2", "r²SCAN+rVV10": 0.233, "r²SCAN": 0.235, "PBEsol": 0.22, "LDA": 0.227, "HSE06": 0.238}], "agreement": {"margin": 0.02, "all methods": {"on_each_member's_sign": {"agree": 4, "disagree": 0}, "on_each_pair's_order": {"agree": 5, "disagree": 0, "too_close_to_tell": 1}}, "r²SCAN against r²SCAN+rVV10": {"on_each_member's_sign": {"agree": 4, "disagree": 0}, "on_each_pair's_order": {"agree": 5, "disagree": 0, "too_close_to_tell": 1}, "mean_difference": 0.00225, "mean_absolute_difference_as_percent_of_the_mean_size": 1.4, "mean_absolute_difference_in_changes_between_members_as_percent_of_their_mean_size": 1.8}, "PBEsol against r²SCAN+rVV10": {"on_each_member's_sign": {"agree": 4, "disagree": 0}, "on_each_pair's_order": {"agree": 5, "disagree": 0, "too_close_to_tell": 1}, "mean_difference": -0.005, "mean_absolute_difference_as_percent_of_the_mean_size": 4.5, "mean_absolute_difference_in_changes_between_members_as_percent_of_their_mean_size": 7.6}, "LDA against r²SCAN+rVV10": {"on_each_member's_sign": {"agree": 4, "disagree": 0}, "on_each_pair's_order": {"agree": 5, "disagree": 0, "too_close_to_tell": 1}, "mean_difference": 0.0045, "mean_absolute_difference_as_percent_of_the_mean_size": 4.8, "mean_absolute_difference_in_changes_between_members_as_percent_of_their_mean_size": 11.5}, "HSE06 against r²SCAN+rVV10": {"on_each_member's_sign": {"agree": 4, "disagree": 0}, "on_each_pair's_order": {"agree": 5, "disagree": 0, "too_close_to_tell": 1}, "mean_difference": 0.0217, "mean_absolute_difference_as_percent_of_the_mean_size": 14.0, "mean_absolute_difference_in_changes_between_members_as_percent_of_their_mean_size": 19.6}}}]}